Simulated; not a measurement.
{"material": "amorphous Hf₀.₉Sm₀.₁O₁.₉₅ on 4H-SiC", "family": "amorphous insulators on GaN and silicon carbide", "design": {"channel": "4H-SiC", "host": "Hf", "guest": "Sm", "share": 0.1, "nitrogen": 0}, "what": "one periodic stack of amorphous Hf₀.₉Sm₀.₁O₁.₉₅ and 4H-SiC(0001), with two interfaces", "formula": "Hf32Sm4C120H24O82Si120", "method": "Quenched from the melt with the learned potential PET-MAD, and partly relaxed in r²SCAN (our DFT code) with the channel's inner planes held. The barriers use this stack's line-up, HSE06 edges for the channel, and dielectric-dependent PBE0 edges for the vibrating glass. The channel is two mirrored halves, whose backs are capped with hydrogen and face each other across a gap.", "check_against_measurements": {"summary": "Barriers for holes were compared with 18 photoemission values from three groups, mostly of simple oxides on GaN. A change of insulator within one group's values was 0.63 eV off, against 1.03 eV for predicting no change, but among the metal oxides alone it was hardly better than predicting no change. Barriers for electrons failed the same check (1.6 eV off, no better than no change), and oxynitrides, the interface's own dipole and the other properties are unchecked.", "properties": {"barrier for holes": {"bar": "missed, with an error in a change of 0.63 eV, where 0.5 was allowed and predicting no change gives 1.03", "least_change_taken_as_resolved": "0.65 eV"}}, "failed": {"barrier for electrons": "an error in a change of 1.63 eV, against a bar of 0.50 and 1.60 for predicting no change"}}, "known_limit": "Against 12 measured cases on GaN and SiC, ten of this method's conduction edges were within about 0.8 eV, as often high as low. MgO's was about 3 eV too low, and that of an oxide of Al and Ti 1.5 eV too high. So a change in the barrier for electrons between insulators was no better than predicting none. Where our DFT code holds a lanthanide's 4f shell in the core, it uses pslibrary's PAW files with an added f projector. That projector was set by agreement with VASP, so a repeat in VASP isn't wholly independent.", "caveats": ["The learned potential treated Sm as Y. DFT has Sm with its 4f shell in the core, so the edges leave out any 4f levels.", "By our own rule, a cell is partly crystallised if its cations' strongest Bragg peak is over half a perfect crystal's. Glassy ones have 0.15 to 0.4 of it, and some lie between.", "The hybrid's gaps of these glasses can miss those of real films by about 2 eV either way. Silica's is 9.9 eV against a measured 8.9 (Afanas'ev and Stesmans, 2000), and MgO's barriers on GaN are 2.3 eV for holes and 0.1 for electrons, against a measured 1.2 and 2.8 (Supardan and colleagues, 2019)."], "against_photoemission": "This very pair wasn't compared. In the check's HfO₂ on 4H-SiC, the insulator's conduction edge over the channel's valence edge is 0.23 eV above one group's measured value, and the barrier for holes is 0.57 eV above one group's measured value. This design may miss by another amount.", "quench_ps": 13.8, "partly_crystallised": false, "strongest_bragg_peak_of_the_cations": 0.305, "barriers_ev": {"electrons": 1.636, "holes": 1.465}, "r2scan_gap_at_one_k_point_ev": 3.001, "largest_force_left_ev_angstrom": 0.257, "structure_from_learned_potential": {"lattice_angstrom": [[9.228, 5.328, 0.0], [-9.228, 5.328, 0.0], [0.0, 0.0, 45.706]], "sites_fractional": [["Si", 0.0002, 0.5028, 0.5996], ["Si", 0.1626, 0.8375, 0.6009], ["Si", 0.9992, 0.0012, 0.5978], ["Si", 0.1675, 0.3375, 0.6006], ["Si", 0.3343, 0.6693, 0.6006], ["Si", 0.3312, 0.1691, 0.5996], ["Si", 0.5015, 0.5033, 0.5996], ["Si", 0.6664, 0.8332, 0.5996], ["Si", 0.4986, 0.0054, 0.6016], ["Si", 0.6677, 0.3349, 0.5989], ["Si", 0.8322, 0.6659, 0.5986], ["Si", 0.8327, 0.1654, 0.6002], ["C", 0.1663, 0.6709, 0.5872], ["C", 0.3305, 0.0012, 0.5867], ["C", 0.1666, 0.1703, 0.586], ["C", 0.3339, 0.5024, 0.5861], ["C", 0.5, 0.8374, 0.5874], ["C", 0.4997, 0.3339, 0.5863], ["C", 0.6671, 0.668, 0.5853], ["C", 0.8324, 0.0012, 0.5856], ["C", 0.6673, 0.1673, 0.5863], ["C", 0.8339, 0.5001, 0.5854], ["C", 0.9984, 0.8338, 0.5853], ["C", 0.999, 0.3345, 0.5867], ["Si", 0.1666, 0.6677, 0.545], ["Si", 0.3326, 0.9998, 0.5449], ["Si", 0.167, 0.1678, 0.5445], ["Si", 0.3334, 0.5004, 0.5448], ["Si", 0.4998, 0.8342, 0.5452], ["Si", 0.4997, 0.3333, 0.5446], ["Si", 0.6666, 0.667, 0.5443], ["Si", 0.8328, 0.0003, 0.5444], ["Si", 0.6668, 0.1664, 0.5447], ["Si", 0.8335, 0.4997, 0.5442], ["Si", 0.9999, 0.8332, 0.5442], ["Si", 0.9996, 0.3334, 0.5448], ["C", 0.1667, 0.5, 0.5308], ["C", 0.3333, 0.8333, 0.5308], ["C", 0.1667, 1.0, 0.5308], ["C", 0.3333, 0.3333, 0.5308], ["C", 0.5, 0.6667, 0.5308], ["C", 0.5, 0.1667, 0.5308], ["C", 0.6667, 0.5, 0.5308], ["C", 0.8333, 0.8333, 0.5308], ["C", 0.6667, 1.0, 0.5308], ["C", 0.8333, 0.3333, 0.5308], ["C", 0.0, 0.6667, 0.5308], ["C", 0.0, 0.1667, 0.5308], ["Si", 0.1667, 0.5, 0.4894], ["Si", 0.3333, 0.8333, 0.4894], ["Si", 0.1667, 1.0, 0.4894], ["Si", 0.3333, 0.3333, 0.4894], ["Si", 0.5, 0.6667, 0.4894], ["Si", 0.5, 0.1667, 0.4894], ["Si", 0.6667, 0.5, 0.4894], ["Si", 0.8333, 0.8333, 0.4894], ["Si", 0.6667, 1.0, 0.4894], ["Si", 0.8333, 0.3333, 0.4894], ["Si", 0.0, 0.6667, 0.4894], ["Si", 0.0, 0.1667, 0.4894], ["C", 0.1667, 0.6667, 0.4756], ["C", 0.3333, 0.0, 0.4756], ["C", 0.1667, 0.1667, 0.4756], ["C", 0.3333, 0.5, 0.4756], ["C", 0.5, 0.8333, 0.4756], ["C", 0.5, 0.3333, 0.4756], ["C", 0.6667, 0.6667, 0.4756], ["C", 0.8333, 0.0, 0.4756], ["C", 0.6667, 0.1667, 0.4756], ["C", 0.8333, 0.5, 0.4756], ["C", 0.0, 0.8333, 0.4756], ["C", 0.0, 0.3333, 0.4756], ["Si", 0.1667, 0.6667, 0.4343], ["Si", 0.3333, 0.0, 0.4343], ["Si", 0.1667, 0.1667, 0.4343], ["Si", 0.3333, 0.5, 0.4343], ["Si", 0.5, 0.8333, 0.4343], ["Si", 0.5, 0.3333, 0.4343], ["Si", 0.6667, 0.6667, 0.4343], ["Si", 0.8333, 0.0, 0.4343], ["Si", 0.6667, 0.1667, 0.4343], ["Si", 0.8333, 0.5, 0.4343], ["Si", 0.0, 0.8333, 0.4343], ["Si", 0.0, 0.3333, 0.4343], ["C", 1.0, 0.5, 0.4207], ["C", 0.1667, 0.8333, 0.4207], ["C", 0.0, 0.0, 0.4207], ["C", 0.1667, 0.3333, 0.4207], ["C", 0.3333, 0.6667, 0.4207], ["C", 0.3333, 0.1667, 0.4207], ["C", 0.5, 0.5, 0.4207], ["C", 0.6667, 0.8333, 0.4207], ["C", 0.5, 1.0, 0.4207], ["C", 0.6667, 0.3333, 0.4207], ["C", 0.8333, 0.6667, 0.4207], ["C", 0.8333, 0.1667, 0.4207], ["Si", 1.0, 0.5, 0.3792], ["Si", 0.1667, 0.8333, 0.3792], ["Si", 0.0, 0.0, 0.3792], ["Si", 0.1667, 0.3333, 0.3792], ["Si", 0.3333, 0.6667, 0.3792], ["Si", 0.3333, 0.1667, 0.3792], ["Si", 0.5, 0.5, 0.3792], ["Si", 0.6667, 0.8333, 0.3792], ["Si", 0.5, 1.0, 0.3792], ["Si", 0.6667, 0.3333, 0.3792], ["Si", 0.8333, 0.6667, 0.3792], ["Si", 0.8333, 0.1667, 0.3792], ["C", 0.1667, 0.6667, 0.3654], ["C", 0.3333, 0.0, 0.3654], ["C", 0.1667, 0.1667, 0.3654], ["C", 0.3333, 0.5, 0.3654], ["C", 0.5, 0.8333, 0.3654], ["C", 0.5, 0.3333, 0.3654], ["C", 0.6667, 0.6667, 0.3654], ["C", 0.8333, 0.0, 0.3654], ["C", 0.6667, 0.1667, 0.3654], ["C", 0.8333, 0.5, 0.3654], ["C", 0.0, 0.8333, 0.3654], ["C", 0.0, 0.3333, 0.3654], ["H", 0.1667, 0.6667, 0.342], ["H", 0.3333, 0.0, 0.342], ["H", 0.1667, 0.1667, 0.342], ["H", 0.3333, 0.5, 0.342], ["H", 0.5, 0.8333, 0.342], ["H", 0.5, 0.3333, 0.342], ["H", 0.6667, 0.6667, 0.342], ["H", 0.8333, 0.0, 0.342], ["H", 0.6667, 0.1667, 0.342], ["H", 0.8333, 0.5, 0.342], ["H", 0.0, 0.8333, 0.342], ["H", 0.0, 0.3333, 0.342], ["Si", 0.0039, 0.504, 0.002], ["Si", 0.1654, 0.8359, 0.0016], ["Si", 0.9984, 0.0002, 0.0003], ["Si", 0.1683, 0.3337, 0.9983], ["Si", 0.3365, 0.6703, 0.0006], ["Si", 0.3333, 0.1688, 0.9988], ["Si", 0.4989, 0.5042, 0.9979], ["Si", 0.6664, 0.8338, 0.9993], ["Si", 0.4991, 0.0027, 0.0003], ["Si", 0.6676, 0.3349, 0.001], ["Si", 0.832, 0.6655, 0.9973], ["Si", 0.8372, 0.1704, 0.002], ["C", 0.1705, 0.6716, 0.0141], ["C", 0.3329, 0.0034, 0.0139], ["C", 0.1668, 0.1671, 0.013], ["C", 0.3329, 0.5011, 0.0128], ["C", 0.5016, 0.8369, 0.0137], ["C", 0.4993, 0.3364, 0.0122], ["C", 0.6662, 0.6665, 0.0125], ["C", 0.8328, 0.0004, 0.0135], ["C", 0.6671, 0.1676, 0.0139], ["C", 0.8338, 0.5019, 0.0137], ["C", 0.997, 0.8328, 0.0132], ["C", 0.0046, 0.3362, 0.0144], ["Si", 0.1677, 0.6677, 0.0555], ["Si", 0.3332, 0.0009, 0.0552], ["Si", 0.1668, 0.1668, 0.0548], ["Si", 0.3333, 0.5, 0.0547], ["Si", 0.5004, 0.8339, 0.0551], ["Si", 0.4997, 0.3343, 0.0546], ["Si", 0.6664, 0.6661, 0.0543], ["Si", 0.8331, 0.9996, 0.0552], ["Si", 0.6666, 0.1667, 0.0554], ["Si", 0.833, 0.5006, 0.055], ["Si", 0.9989, 0.8329, 0.0549], ["Si", 0.0014, 0.3338, 0.0554], ["C", 0.1667, 0.5, 0.0687], ["C", 0.3333, 0.8333, 0.0687], ["C", 0.1667, 1.0, 0.0687], ["C", 0.3333, 0.3333, 0.0687], ["C", 0.5, 0.6667, 0.0687], ["C", 0.5, 0.1667, 0.0687], ["C", 0.6667, 0.5, 0.0687], ["C", 0.8333, 0.8333, 0.0687], ["C", 0.6667, 1.0, 0.0687], ["C", 0.8333, 0.3333, 0.0687], ["C", 0.0, 0.6667, 0.0687], ["C", 0.0, 0.1667, 0.0687], ["Si", 0.1667, 0.5, 0.1102], ["Si", 0.3333, 0.8333, 0.1102], ["Si", 0.1667, 1.0, 0.1102], ["Si", 0.3333, 0.3333, 0.1102], ["Si", 0.5, 0.6667, 0.1102], ["Si", 0.5, 0.1667, 0.1102], ["Si", 0.6667, 0.5, 0.1102], ["Si", 0.8333, 0.8333, 0.1102], ["Si", 0.6667, 1.0, 0.1102], ["Si", 0.8333, 0.3333, 0.1102], ["Si", 0.0, 0.6667, 0.1102], ["Si", 0.0, 0.1667, 0.1102], ["C", 0.1667, 0.6667, 0.124], ["C", 0.3333, 0.0, 0.124], ["C", 0.1667, 0.1667, 0.124], ["C", 0.3333, 0.5, 0.124], ["C", 0.5, 0.8333, 0.124], ["C", 0.5, 0.3333, 0.124], ["C", 0.6667, 0.6667, 0.124], ["C", 0.8333, 0.0, 0.124], ["C", 0.6667, 0.1667, 0.124], ["C", 0.8333, 0.5, 0.124], ["C", 0.0, 0.8333, 0.124], ["C", 0.0, 0.3333, 0.124], ["Si", 0.1667, 0.6667, 0.1653], ["Si", 0.3333, 0.0, 0.1653], ["Si", 0.1667, 0.1667, 0.1653], ["Si", 0.3333, 0.5, 0.1653], ["Si", 0.5, 0.8333, 0.1653], ["Si", 0.5, 0.3333, 0.1653], ["Si", 0.6667, 0.6667, 0.1653], ["Si", 0.8333, 0.0, 0.1653], ["Si", 0.6667, 0.1667, 0.1653], ["Si", 0.8333, 0.5, 0.1653], ["Si", 0.0, 0.8333, 0.1653], ["Si", 0.0, 0.3333, 0.1653], ["C", 1.0, 0.5, 0.1789], ["C", 0.1667, 0.8333, 0.1789], ["C", 0.0, 0.0, 0.1789], ["C", 0.1667, 0.3333, 0.1789], ["C", 0.3333, 0.6667, 0.1789], ["C", 0.3333, 0.1667, 0.1789], ["C", 0.5, 0.5, 0.1789], ["C", 0.6667, 0.8333, 0.1789], ["C", 0.5, 1.0, 0.1789], ["C", 0.6667, 0.3333, 0.1789], ["C", 0.8333, 0.6667, 0.1789], ["C", 0.8333, 0.1667, 0.1789], ["Si", 1.0, 0.5, 0.2204], ["Si", 0.1667, 0.8333, 0.2204], ["Si", 0.0, 0.0, 0.2204], ["Si", 0.1667, 0.3333, 0.2204], ["Si", 0.3333, 0.6667, 0.2204], ["Si", 0.3333, 0.1667, 0.2204], ["Si", 0.5, 0.5, 0.2204], ["Si", 0.6667, 0.8333, 0.2204], ["Si", 0.5, 1.0, 0.2204], ["Si", 0.6667, 0.3333, 0.2204], ["Si", 0.8333, 0.6667, 0.2204], ["Si", 0.8333, 0.1667, 0.2204], ["C", 0.1667, 0.6667, 0.2342], ["C", 0.3333, 0.0, 0.2342], ["C", 0.1667, 0.1667, 0.2342], ["C", 0.3333, 0.5, 0.2342], ["C", 0.5, 0.8333, 0.2342], ["C", 0.5, 0.3333, 0.2342], ["C", 0.6667, 0.6667, 0.2342], ["C", 0.8333, 0.0, 0.2342], ["C", 0.6667, 0.1667, 0.2342], ["C", 0.8333, 0.5, 0.2342], ["C", 0.0, 0.8333, 0.2342], ["C", 0.0, 0.3333, 0.2342], ["H", 0.1667, 0.6667, 0.2576], ["H", 0.3333, 0.0, 0.2576], ["H", 0.1667, 0.1667, 0.2576], ["H", 0.3333, 0.5, 0.2576], ["H", 0.5, 0.8333, 0.2576], ["H", 0.5, 0.3333, 0.2576], ["H", 0.6667, 0.6667, 0.2576], ["H", 0.8333, 0.0, 0.2576], ["H", 0.6667, 0.1667, 0.2576], ["H", 0.8333, 0.5, 0.2576], ["H", 0.0, 0.8333, 0.2576], ["H", 0.0, 0.3333, 0.2576], ["Hf", 0.855, 0.3642, 0.9413], ["Hf", 0.1063, 0.5121, 0.7262], ["O", 0.658, 0.8242, 0.9637], ["Hf", 0.8382, 0.3278, 0.6632], ["O", 0.7404, 0.4966, 0.7934], ["O", 0.5213, 0.3527, 0.9194], ["O", 0.9388, 0.7828, 0.7524], ["O", 0.1463, 0.1488, 0.9175], ["O", 0.7527, 0.9591, 0.7026], ["O", 0.6361, 0.5156, 0.7418], ["O", 0.0232, 0.5045, 0.7959], ["O", 0.5642, 0.9284, 0.7747], ["O", 0.3283, 0.284, 0.8768], ["O", 0.2723, 0.4925, 0.7031], ["O", 0.469, 0.2929, 0.8229], ["O", 0.9977, 0.3707, 0.6894], ["Hf", 0.0625, 0.5144, 0.8885], ["O", 0.0297, 0.0774, 0.6865], ["O", 0.6978, 0.1796, 0.9225], ["O", 0.872, 0.483, 0.9065], ["Hf", 0.9293, 0.9264, 0.7233], ["O", 0.0363, 0.7859, 0.8073], ["O", 0.2244, 0.9695, 0.8498], ["Sm", 0.795, 0.6348, 0.9137], ["Hf", 0.125, 0.9646, 0.9339], ["O", 0.0737, 0.0852, 0.747], ["O", 0.9048, 0.8987, 0.8419], ["O", 0.0046, 0.3378, 0.9166], ["O", 0.656, 0.7756, 0.8093], ["O", 0.4828, 0.005, 0.9644], ["Hf", 0.6963, 0.7564, 0.8537], ["O", 0.4769, 0.6461, 0.7522], ["Hf", 0.5136, 0.8689, 0.8151], ["O", 0.3253, 0.1674, 0.6364], ["O", 0.9594, 0.1613, 0.7939], ["Hf", 0.1578, 0.0269, 0.6656], ["O", 0.3637, 0.5178, 0.9074], ["O", 0.827, 0.031, 0.9053], ["O", 0.1464, 0.4385, 0.8595], ["O", 0.1409, 0.6475, 0.6866], ["O", 0.5279, 0.3777, 0.6886], ["Hf", 0.499, 0.1849, 0.664], ["O", 0.689, 0.2325, 0.7643], ["O", 0.3361, 0.1708, 0.9622], ["O", 0.1922, 0.6769, 0.9112], ["O", 0.8558, 0.1855, 0.9661], ["Sm", 0.5428, 0.5366, 0.7907], ["O", 0.4952, 0.8561, 0.9149], ["Hf", 0.5202, 0.6906, 0.9332], ["O", 0.7836, 0.9008, 0.7536], ["Sm", 0.6853, 0.3616, 0.7256], ["O", 0.2816, 0.4341, 0.8117], ["O", 0.0019, 0.0034, 0.6336], ["O", 0.3358, 0.0723, 0.691], ["O", 0.4831, 0.5111, 0.9612], ["Hf", 0.6257, 0.2671, 0.8031], ["O", 0.834, 0.6519, 0.6341], ["O", 0.833, 0.1593, 0.6376], ["Hf", 0.3526, 0.4615, 0.8553], ["Hf", 0.6462, 0.0204, 0.8911], ["Hf", 0.1901, 0.582, 0.8238], ["O", 0.0087, 0.5076, 0.9667], ["O", 0.9958, 0.0014, 0.9636], ["Sm", 0.9127, 0.934, 0.7934], ["O", 0.1654, 0.8405, 0.9649], ["O", 0.1736, 0.3216, 0.9623], ["O", 0.3265, 0.6615, 0.636], ["O", 0.8494, 0.7883, 0.6789], ["O", 0.0903, 0.8623, 0.6975], ["O", 0.3161, 0.9971, 0.9187], ["O", 0.4964, 0.033, 0.6366], ["O", 0.6697, 0.3242, 0.9648], ["O", 0.2944, 0.7797, 0.8051], ["O", 0.6728, 0.3346, 0.6352], ["Hf", 0.5118, 0.1732, 0.9321], ["O", 0.529, 0.1292, 0.8829], ["Hf", 0.3165, 0.8219, 0.9383], ["O", 0.6673, 0.2093, 0.6882], ["O", 0.3962, 0.6796, 0.8433], ["Hf", 0.015, 0.7985, 0.8544], ["Hf", 0.1981, 0.5098, 0.6639], ["O", 0.3714, 0.3554, 0.759], ["Hf", 0.4546, 0.4934, 0.7229], ["O", 0.3493, 0.6844, 0.9641], ["Hf", 0.2571, 0.9559, 0.8007], ["Hf", 0.5868, 0.8517, 0.7373], ["Hf", 0.1758, 0.2452, 0.7765], ["Hf", 0.333, 0.3428, 0.9283], ["O", 0.5696, 0.653, 0.6939], ["O", 0.5155, 0.5105, 0.6348], ["O", 0.1528, 0.6987, 0.7464], ["Hf", 0.9922, 0.6923, 0.6682], ["O", 0.0957, 0.3686, 0.7554], ["O", 0.1683, 0.0845, 0.8014], ["O", 0.0007, 0.5044, 0.6367], ["O", 0.6534, 0.7221, 0.9007], ["O", 0.4417, 0.8817, 0.7151], ["O", 0.6786, 0.835, 0.6352], ["Hf", 0.3952, 0.16, 0.8573], ["Hf", 0.2708, 0.8899, 0.724], ["O", 0.4724, 0.0527, 0.8191], ["O", 0.0747, 0.6375, 0.8533], ["Hf", 0.9401, 0.6257, 0.7742], ["O", 0.5547, 0.5511, 0.8429], ["O", 0.6464, 0.9362, 0.8527], ["Hf", 0.8996, 0.2979, 0.7806], ["O", 0.1421, 0.8459, 0.6376], ["O", 0.1668, 0.349, 0.6363], ["O", 0.8313, 0.6614, 0.9618], ["O", 0.9064, 0.4602, 0.7432], ["O", 0.3149, 0.0038, 0.7597], ["Hf", 0.8274, 0.968, 0.6636], ["O", 0.8122, 0.6537, 0.866], ["Hf", 0.97, 0.1507, 0.9339], ["O", 0.82, 0.507, 0.6831], ["O", 0.0118, 0.8307, 0.9031], ["O", 0.7908, 0.2708, 0.8192], ["Hf", 0.6579, 0.5781, 0.6674]]}, "structure_after_r2scan": {"lattice_angstrom": [[9.228, 5.328, 0.0], [-9.228, 5.328, 0.0], [0.0, 0.0, 45.706]], "sites_fractional": [["Si", 0.9972, 0.4995, 0.5991], ["Si", 0.1598, 0.8337, 0.6008], ["Si", 0.9964, 0.9982, 0.5982], ["Si", 0.1648, 0.3342, 0.6001], ["Si", 0.332, 0.6664, 0.6003], ["Si", 0.328, 0.1652, 0.5996], ["Si", 0.4986, 0.5006, 0.5995], ["Si", 0.6649, 0.8307, 0.5999], ["Si", 0.4961, 0.0011, 0.6011], ["Si", 0.6637, 0.3311, 0.5987], ["Si", 0.8287, 0.6621, 0.5984], ["Si", 0.83, 0.1623, 0.6001], ["C", 0.1641, 0.6679, 0.587], ["C", 0.3282, 0.9981, 0.5866], ["C", 0.1639, 0.1669, 0.5861], ["C", 0.3316, 0.4999, 0.5859], ["C", 0.4983, 0.8342, 0.5873], ["C", 0.4964, 0.3311, 0.5863], ["C", 0.6645, 0.6656, 0.5853], ["C", 0.8305, 0.9987, 0.5857], ["C", 0.6649, 0.1646, 0.5862], ["C", 0.8309, 0.4969, 0.5852], ["C", 0.9957, 0.8312, 0.5855], ["C", 0.9965, 0.3317, 0.5865], ["Si", 0.1662, 0.6672, 0.545], ["Si", 0.3321, 0.9992, 0.545], ["Si", 0.1666, 0.1671, 0.5446], ["Si", 0.3332, 0.5, 0.5448], ["Si", 0.4997, 0.8335, 0.5452], ["Si", 0.4991, 0.3327, 0.5447], ["Si", 0.6662, 0.6667, 0.5444], ["Si", 0.8326, 0.9998, 0.5445], ["Si", 0.6665, 0.166, 0.5448], ["Si", 0.833, 0.4991, 0.5442], ["Si", 0.9994, 0.8328, 0.5444], ["Si", 0.9991, 0.3328, 0.5448], ["C", 0.1667, 0.5, 0.5308], ["C", 0.3333, 0.8333, 0.5308], ["C", 0.1667, 1.0, 0.5308], ["C", 0.3333, 0.3333, 0.5308], ["C", 0.5, 0.6667, 0.5308], ["C", 0.5, 0.1667, 0.5308], ["C", 0.6667, 0.5, 0.5308], ["C", 0.8333, 0.8333, 0.5308], ["C", 0.6667, 1.0, 0.5308], ["C", 0.8333, 0.3333, 0.5308], ["C", 0.0, 0.6667, 0.5308], ["C", 0.0, 0.1667, 0.5308], ["Si", 0.1667, 0.5, 0.4894], ["Si", 0.3333, 0.8333, 0.4894], ["Si", 0.1667, 1.0, 0.4894], ["Si", 0.3333, 0.3333, 0.4894], ["Si", 0.5, 0.6667, 0.4894], ["Si", 0.5, 0.1667, 0.4894], ["Si", 0.6667, 0.5, 0.4894], ["Si", 0.8333, 0.8333, 0.4894], ["Si", 0.6667, 1.0, 0.4894], ["Si", 0.8333, 0.3333, 0.4894], ["Si", 0.0, 0.6667, 0.4894], ["Si", 0.0, 0.1667, 0.4894], ["C", 0.1667, 0.6667, 0.4756], ["C", 0.3333, 0.0, 0.4756], ["C", 0.1667, 0.1667, 0.4756], ["C", 0.3333, 0.5, 0.4756], ["C", 0.5, 0.8333, 0.4756], ["C", 0.5, 0.3333, 0.4756], ["C", 0.6667, 0.6667, 0.4756], ["C", 0.8333, 0.0, 0.4756], ["C", 0.6667, 0.1667, 0.4756], ["C", 0.8333, 0.5, 0.4756], ["C", 0.0, 0.8333, 0.4756], ["C", 0.0, 0.3333, 0.4756], ["Si", 0.1667, 0.6667, 0.4343], ["Si", 0.3333, 0.0, 0.4343], ["Si", 0.1667, 0.1667, 0.4343], ["Si", 0.3333, 0.5, 0.4343], ["Si", 0.5, 0.8333, 0.4343], ["Si", 0.5, 0.3333, 0.4343], ["Si", 0.6667, 0.6667, 0.4343], ["Si", 0.8333, 0.0, 0.4343], ["Si", 0.6667, 0.1667, 0.4343], ["Si", 0.8333, 0.5, 0.4343], ["Si", 0.0, 0.8333, 0.4343], ["Si", 0.0, 0.3333, 0.4343], ["C", 1.0, 0.5, 0.4207], ["C", 0.1667, 0.8333, 0.4207], ["C", 0.0, 0.0, 0.4207], ["C", 0.1667, 0.3333, 0.4207], ["C", 0.3333, 0.6667, 0.4207], ["C", 0.3333, 0.1667, 0.4207], ["C", 0.5, 0.5, 0.4207], ["C", 0.6667, 0.8333, 0.4207], ["C", 0.5, 1.0, 0.4207], ["C", 0.6667, 0.3333, 0.4207], ["C", 0.8333, 0.6667, 0.4207], ["C", 0.8333, 0.1667, 0.4207], ["Si", 1.0, 0.5, 0.3792], ["Si", 0.1667, 0.8333, 0.3792], ["Si", 0.0, 0.0, 0.3792], ["Si", 0.1667, 0.3333, 0.3792], ["Si", 0.3333, 0.6667, 0.3792], ["Si", 0.3333, 0.1667, 0.3792], ["Si", 0.5, 0.5, 0.3792], ["Si", 0.6667, 0.8333, 0.3792], ["Si", 0.5, 1.0, 0.3792], ["Si", 0.6667, 0.3333, 0.3792], ["Si", 0.8333, 0.6667, 0.3792], ["Si", 0.8333, 0.1667, 0.3792], ["C", 0.1667, 0.6667, 0.3654], ["C", 0.3333, 0.0, 0.3654], ["C", 0.1667, 0.1667, 0.3654], ["C", 0.3333, 0.5, 0.3654], ["C", 0.5, 0.8333, 0.3654], ["C", 0.5, 0.3333, 0.3654], ["C", 0.6667, 0.6667, 0.3654], ["C", 0.8333, 0.0, 0.3654], ["C", 0.6667, 0.1667, 0.3654], ["C", 0.8333, 0.5, 0.3654], ["C", 0.0, 0.8333, 0.3654], ["C", 0.0, 0.3333, 0.3654], ["H", 0.1667, 0.6667, 0.342], ["H", 0.3333, 0.0, 0.342], ["H", 0.1667, 0.1667, 0.342], ["H", 0.3333, 0.5, 0.342], ["H", 0.5, 0.8333, 0.342], ["H", 0.5, 0.3333, 0.342], ["H", 0.6667, 0.6667, 0.342], ["H", 0.8333, 0.0, 0.342], ["H", 0.6667, 0.1667, 0.342], ["H", 0.8333, 0.5, 0.342], ["H", 0.0, 0.8333, 0.342], ["H", 0.0, 0.3333, 0.342], ["Si", 0.0055, 0.5026, 0.0018], ["Si", 0.1678, 0.8349, 0.0018], ["Si", 0.0006, 0.9979, 0.0008], ["Si", 0.1694, 0.331, 0.9984], ["Si", 0.3375, 0.6694, 0.0009], ["Si", 0.3369, 0.1694, 0.9989], ["Si", 0.5015, 0.503, 0.998], ["Si", 0.6676, 0.8324, 0.9992], ["Si", 0.5016, 0.0027, 0.0006], ["Si", 0.6725, 0.3362, 0.0002], ["Si", 0.8355, 0.6665, 0.9973], ["Si", 0.839, 0.1683, 0.0019], ["C", 0.1714, 0.67, 0.0143], ["C", 0.3352, 0.0029, 0.0139], ["C", 0.1688, 0.1656, 0.0132], ["C", 0.3345, 0.4999, 0.0127], ["C", 0.5033, 0.8363, 0.0138], ["C", 0.5036, 0.3365, 0.0122], ["C", 0.6685, 0.6662, 0.0126], ["C", 0.8344, 0.9988, 0.0137], ["C", 0.6698, 0.168, 0.0137], ["C", 0.8364, 0.5021, 0.0137], ["C", 1.0, 0.832, 0.0136], ["C", 0.0057, 0.3347, 0.0143], ["Si", 0.1677, 0.6673, 0.0555], ["Si", 0.3334, 0.0008, 0.0552], ["Si", 0.1672, 0.1664, 0.0547], ["Si", 0.3334, 0.4997, 0.0546], ["Si", 0.5007, 0.8339, 0.055], ["Si", 0.5007, 0.3344, 0.0544], ["Si", 0.6668, 0.666, 0.0543], ["Si", 0.8332, 0.9992, 0.0551], ["Si", 0.6671, 0.1668, 0.0552], ["Si", 0.8333, 0.5005, 0.0549], ["Si", 0.9994, 0.8326, 0.055], ["Si", 0.0015, 0.3335, 0.0553], ["C", 0.1667, 0.5, 0.0687], ["C", 0.3333, 0.8333, 0.0687], ["C", 0.1667, 1.0, 0.0687], ["C", 0.3333, 0.3333, 0.0687], ["C", 0.5, 0.6667, 0.0687], ["C", 0.5, 0.1667, 0.0687], ["C", 0.6667, 0.5, 0.0687], ["C", 0.8333, 0.8333, 0.0687], ["C", 0.6667, 1.0, 0.0687], ["C", 0.8333, 0.3333, 0.0687], ["C", 0.0, 0.6667, 0.0687], ["C", 0.0, 0.1667, 0.0687], ["Si", 0.1667, 0.5, 0.1102], ["Si", 0.3333, 0.8333, 0.1102], ["Si", 0.1667, 1.0, 0.1102], ["Si", 0.3333, 0.3333, 0.1102], ["Si", 0.5, 0.6667, 0.1102], ["Si", 0.5, 0.1667, 0.1102], ["Si", 0.6667, 0.5, 0.1102], ["Si", 0.8333, 0.8333, 0.1102], ["Si", 0.6667, 1.0, 0.1102], ["Si", 0.8333, 0.3333, 0.1102], ["Si", 0.0, 0.6667, 0.1102], ["Si", 0.0, 0.1667, 0.1102], ["C", 0.1667, 0.6667, 0.124], ["C", 0.3333, 0.0, 0.124], ["C", 0.1667, 0.1667, 0.124], ["C", 0.3333, 0.5, 0.124], ["C", 0.5, 0.8333, 0.124], ["C", 0.5, 0.3333, 0.124], ["C", 0.6667, 0.6667, 0.124], ["C", 0.8333, 0.0, 0.124], ["C", 0.6667, 0.1667, 0.124], ["C", 0.8333, 0.5, 0.124], ["C", 0.0, 0.8333, 0.124], ["C", 0.0, 0.3333, 0.124], ["Si", 0.1667, 0.6667, 0.1653], ["Si", 0.3333, 0.0, 0.1653], ["Si", 0.1667, 0.1667, 0.1653], ["Si", 0.3333, 0.5, 0.1653], ["Si", 0.5, 0.8333, 0.1653], ["Si", 0.5, 0.3333, 0.1653], ["Si", 0.6667, 0.6667, 0.1653], ["Si", 0.8333, 0.0, 0.1653], ["Si", 0.6667, 0.1667, 0.1653], ["Si", 0.8333, 0.5, 0.1653], ["Si", 0.0, 0.8333, 0.1653], ["Si", 0.0, 0.3333, 0.1653], ["C", 1.0, 0.5, 0.1789], ["C", 0.1667, 0.8333, 0.1789], ["C", 0.0, 0.0, 0.1789], ["C", 0.1667, 0.3333, 0.1789], ["C", 0.3333, 0.6667, 0.1789], ["C", 0.3333, 0.1667, 0.1789], ["C", 0.5, 0.5, 0.1789], ["C", 0.6667, 0.8333, 0.1789], ["C", 0.5, 1.0, 0.1789], ["C", 0.6667, 0.3333, 0.1789], ["C", 0.8333, 0.6667, 0.1789], ["C", 0.8333, 0.1667, 0.1789], ["Si", 1.0, 0.5, 0.2204], ["Si", 0.1667, 0.8333, 0.2204], ["Si", 0.0, 0.0, 0.2204], ["Si", 0.1667, 0.3333, 0.2204], ["Si", 0.3333, 0.6667, 0.2204], ["Si", 0.3333, 0.1667, 0.2204], ["Si", 0.5, 0.5, 0.2204], ["Si", 0.6667, 0.8333, 0.2204], ["Si", 0.5, 1.0, 0.2204], ["Si", 0.6667, 0.3333, 0.2204], ["Si", 0.8333, 0.6667, 0.2204], ["Si", 0.8333, 0.1667, 0.2204], ["C", 0.1667, 0.6667, 0.2342], ["C", 0.3333, 0.0, 0.2342], ["C", 0.1667, 0.1667, 0.2342], ["C", 0.3333, 0.5, 0.2342], ["C", 0.5, 0.8333, 0.2342], ["C", 0.5, 0.3333, 0.2342], ["C", 0.6667, 0.6667, 0.2342], ["C", 0.8333, 0.0, 0.2342], ["C", 0.6667, 0.1667, 0.2342], ["C", 0.8333, 0.5, 0.2342], ["C", 0.0, 0.8333, 0.2342], ["C", 0.0, 0.3333, 0.2342], ["H", 0.1667, 0.6667, 0.2576], ["H", 0.3333, 0.0, 0.2576], ["H", 0.1667, 0.1667, 0.2576], ["H", 0.3333, 0.5, 0.2576], ["H", 0.5, 0.8333, 0.2576], ["H", 0.5, 0.3333, 0.2576], ["H", 0.6667, 0.6667, 0.2576], ["H", 0.8333, 0.0, 0.2576], ["H", 0.6667, 0.1667, 0.2576], ["H", 0.8333, 0.5, 0.2576], ["H", 0.0, 0.8333, 0.2576], ["H", 0.0, 0.3333, 0.2576], ["Hf", 0.8693, 0.3558, 0.9402], ["Hf", 0.0938, 0.4789, 0.7257], ["O", 0.6581, 0.8226, 0.9638], ["Hf", 0.8271, 0.3215, 0.6629], ["O", 0.7443, 0.4839, 0.7918], ["O", 0.5242, 0.3525, 0.9188], ["O", 0.944, 0.7486, 0.7495], ["O", 0.1417, 0.1312, 0.9185], ["O", 0.7447, 0.9388, 0.7042], ["O", 0.6078, 0.4856, 0.741], ["O", 0.0288, 0.4813, 0.7966], ["O", 0.553, 0.8833, 0.7709], ["O", 0.3225, 0.2836, 0.8794], ["O", 0.2575, 0.4694, 0.6999], ["O", 0.451, 0.2662, 0.8307], ["O", 0.9864, 0.356, 0.6881], ["Hf", 0.111, 0.5053, 0.892], ["O", 0.0193, 0.0583, 0.6877], ["O", 0.702, 0.1769, 0.9221], ["O", 0.9089, 0.4812, 0.9061], ["Hf", 0.9049, 0.8797, 0.7226], ["O", 0.0359, 0.765, 0.8078], ["O", 0.2192, 0.9505, 0.8507], ["Sm", 0.7733, 0.5899, 0.9144], ["Hf", 0.1139, 0.9429, 0.9335], ["O", 0.0247, 0.0378, 0.7484], ["O", 0.9087, 0.8799, 0.8443], ["O", 0.0152, 0.3186, 0.917], ["O", 0.6769, 0.7882, 0.8105], ["O", 0.4892, 0.0091, 0.9646], ["Hf", 0.6989, 0.7424, 0.8542], ["O", 0.4327, 0.5978, 0.7481], ["Hf", 0.5141, 0.8562, 0.8125], ["O", 0.3191, 0.1579, 0.6363], ["O", 0.9521, 0.1408, 0.7949], ["Hf", 0.151, 0.016, 0.6661], ["O", 0.3311, 0.5132, 0.9144], ["O", 0.8228, 0.0127, 0.9051], ["O", 0.1857, 0.4406, 0.8578], ["O", 0.1307, 0.6358, 0.6873], ["O", 0.5158, 0.3621, 0.6862], ["Hf", 0.4892, 0.1692, 0.6636], ["O", 0.6751, 0.2089, 0.7709], ["O", 0.3462, 0.177, 0.9625], ["O", 0.2014, 0.6915, 0.9107], ["O", 0.8573, 0.1766, 0.966], ["Sm", 0.5738, 0.5757, 0.7839], ["O", 0.501, 0.854, 0.9156], ["Hf", 0.518, 0.6828, 0.934], ["O", 0.7386, 0.7975, 0.7523], ["Sm", 0.663, 0.3247, 0.7295], ["O", 0.2924, 0.3827, 0.8023], ["O", 0.9971, 0.999, 0.6341], ["O", 0.3282, 0.052, 0.6904], ["O", 0.4891, 0.5083, 0.9614], ["Hf", 0.6296, 0.2675, 0.809], ["O", 0.8263, 0.6432, 0.6337], ["O", 0.8286, 0.1551, 0.6373], ["Hf", 0.3626, 0.4197, 0.8428], ["Hf", 0.6471, 0.0123, 0.8906], ["Hf", 0.1879, 0.5784, 0.825], ["O", 0.0116, 0.5035, 0.9666], ["O", 0.9947, 0.9901, 0.9642], ["Sm", 0.9125, 0.913, 0.7931], ["O", 0.1705, 0.8383, 0.9653], ["O", 0.1726, 0.3126, 0.9627], ["O", 0.3226, 0.6583, 0.6358], ["O", 0.8394, 0.7748, 0.6781], ["O", 0.079, 0.8468, 0.697], ["O", 0.3163, 0.0011, 0.9188], ["O", 0.4927, 0.0228, 0.6362], ["O", 0.683, 0.3302, 0.9638], ["O", 0.2922, 0.7739, 0.8067], ["O", 0.6642, 0.3268, 0.635], ["Hf", 0.5187, 0.1753, 0.9331], ["O", 0.5308, 0.1203, 0.8835], ["Hf", 0.3255, 0.8261, 0.9387], ["O", 0.6596, 0.1951, 0.6877], ["O", 0.4029, 0.6427, 0.8299], ["Hf", 0.0116, 0.7726, 0.8565], ["Hf", 0.1884, 0.5039, 0.6622], ["O", 0.3265, 0.2727, 0.7433], ["Hf", 0.4266, 0.45, 0.7188], ["O", 0.3496, 0.6857, 0.9646], ["Hf", 0.2628, 0.9483, 0.8011], ["Hf", 0.5641, 0.8035, 0.732], ["Hf", 0.1708, 0.2186, 0.7718], ["Hf", 0.3245, 0.3343, 0.9281], ["O", 0.5619, 0.6391, 0.695], ["O", 0.5098, 0.5074, 0.6347], ["O", 0.1484, 0.6645, 0.7468], ["Hf", 0.9838, 0.6798, 0.6674], ["O", 0.079, 0.3343, 0.7541], ["O", 0.1686, 0.0694, 0.7996], ["O", 0.9958, 0.4998, 0.6364], ["O", 0.6388, 0.6947, 0.9003], ["O", 0.4246, 0.8514, 0.7127], ["O", 0.6786, 0.8336, 0.6354], ["Hf", 0.3745, 0.1371, 0.8646], ["Hf", 0.2517, 0.8534, 0.7229], ["O", 0.4786, 0.0421, 0.8167], ["O", 0.0861, 0.62, 0.8568], ["Hf", 0.952, 0.6076, 0.7744], ["O", 0.5709, 0.5434, 0.838], ["O", 0.6228, 0.904, 0.8544], ["Hf", 0.8918, 0.2755, 0.7828], ["O", 0.1366, 0.8373, 0.6375], ["O", 0.1616, 0.343, 0.6356], ["O", 0.8401, 0.6669, 0.962], ["O", 0.8956, 0.4277, 0.7444], ["O", 0.2968, 0.9656, 0.7586], ["Hf", 0.8245, 0.9672, 0.6643], ["O", 0.807, 0.628, 0.8661], ["Hf", 0.9626, 0.1274, 0.9345], ["O", 0.8112, 0.4969, 0.6826], ["O", 0.0034, 0.8118, 0.9029], ["O", 0.7951, 0.2657, 0.823], ["Hf", 0.6509, 0.5678, 0.6672]]}, "definitions": "The barrier for holes is the channel's valence edge less the insulator's, and that for electrons is the insulator's conduction edge less the channel's. By our own rule, the glass's valence edge passes over one filled level for every 20 anions, which in oxides usually puts it 0.2 to 0.7 eV under the highest, and with nitrogen can put it further. Its conduction edge passes over up to as many empty levels that are spread over fewer than ten atoms.", "run_times": ["r²SCAN and HSE06 on the channel's crystal in our DFT code (8 atoms): 8 s on 16 vCPUs (Intel Xeon).", "melt, quench and vibrations of the glass with PET-MAD, 6 runs (106 atoms): 2,158 to 2,263 s each on 4 vCPUs (AMD EPYC).", "r²SCAN relaxation of the glass in our DFT code, 6 runs (106 atoms): 263 to 581 s each on 16 vCPUs (Intel Xeon).", "levels of the glass in our DFT code, once with HSE06 and twice with dielectric-dependent PBE0, 6 runs (106 atoms): 691 to 991 s each on 16 vCPUs (Intel Xeon).", "melt and quench of the insulator on the channel with PET-MAD, 10 runs (286 atoms): 1,383 to 1,623 s each on 16 vCPUs (AMD EPYC).", "r²SCAN relaxation of the stack in our DFT code, 10 runs (382 atoms): 334 to 851 s each on 16 vCPUs (Intel Xeon)."]}